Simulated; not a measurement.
{"formula": "Lu5Rh3", "space_group": "P6_3/mcm", "property": "orbital make-up of the electronic states", "method": {"name": "r²SCAN, with Löwdin's projections of the states", "program": "our DFT code", "known_error": "In our tests on 61 crystals, our DFT code and VASP agreed within 0.05 eV on a centre and 1 point on a share nine times in ten, but another choice of orbitals often changes a share by 10 to 60% of itself, and typically moves a centre by 0.1 eV, or by 0.3 for an early metal's d and 0.7 for a metal's p."}, "notes": ["Our DFT code projects the states on free atoms' orbitals, made orthogonal by Löwdin's method, and our own script averages over energy, so counts and shares are approximate.", "A shell's centre is the mean energy of the middle 80% of its filled states, over all its element's atoms, and its marks are the means around their 10% and 90% points. Its count includes its share of the bonds, so a formally empty shell has one too.", "Energies are from the Fermi level, and states are counted down to −12 eV, or −17 for Lu 5d. A shell may have gaps between its marks, so its centre is a mean and needn't be a level. Weight in a distant band can pull a mark far out, and the centre too.", "Densities of states are of both spins, and are converged to about 5%, except beside narrow peaks and in dips. Those at the Fermi level are averaged over about 0.1 eV, so beside a steep edge they take in its tail.", "The rest of the states lies in shells that aren't named, such as most elements' outer s, or in no orbital, as between the atoms. Most metals' empty p shells aren't projected on, so their neighbours' counts and shares take in part of that weight.", "The d shell of Lu is wide enough to take in part of the neighbours' states, so its weight in the filled states and at the Fermi level can be too high.", "r²SCAN puts Lu's filled 4f levels too high, so their centre is too shallow.", "These states are calculated without spin–orbit coupling, which would split Lu 4f.", "The remaining notes are on the crystal's structure and ground state.", "A real form can lie above another if it is made at high pressure or temperature. DFT can also misrank two forms, as r²SCAN puts rutile above anatase, and hcp Co above bcc."], "caution": "The crystal's structure or ground state is in some doubt; see the notes after the results.", "values": {"filled_shells": {"Lu 5d": {"electrons_per_atom": 2.0, "centre_eV": -2.41, "lower_mark_eV": -4.0, "upper_mark_eV": -0.4}, "Lu 4f": {"electrons_per_atom": 14.0, "centre_eV": -4.96, "lower_mark_eV": -5.1, "upper_mark_eV": -4.8}, "Rh 4d": {"electrons_per_atom": 8.4, "centre_eV": -2.69, "lower_mark_eV": -3.7, "upper_mark_eV": -1.6}}, "states_at_the_fermi_level_per_eV_per_atom": 0.6, "mean_states_per_eV_per_atom_in_ranges_from_the_fermi_level": {"−1.5 to 0 eV": 0.52, "−0.3 to 0 eV": 0.56, "0 to 0.3 eV": 0.66, "0 to 1.5 eV": 0.91}, "shares_at_the_fermi_level_percent": {"Lu 5d": 64, "Rh 4d": 16, "the rest": 19}, "states_at_the_fermi_level_per_eV_per_atom_of_its_element": {"Lu 5d": 0.62, "Lu 4f": 0.003, "Rh 4d": 0.26}}, "structure": {"cell": {"a": 8.081, "c": 6.078}, "sites": [["Lu", "4d", "1/3", "2/3", 0], ["Lu", "6g", 0.2518, 0, 0.25], ["Rh", "6g", 0.6018, 0, 0.25]], "relaxed_in": "r²SCAN", "starting_structure": "a calculated one from the Materials Project"}, "ground_state": {"method": "r²SCAN", "program": "our DFT code", "energy_above_hull_meV_per_atom": 26, "magnetic_order": "ferromagnetic", "kind_of_order_is_decided_in_this_method": false}, "notes_on_the_results": {"notes": ["Within 1.5 eV of the Fermi level the density of states, per eV and atom and averaged over about 0.1 eV, is highest (1.35) at +1.35 eV. Within 1.5 eV of the Fermi level it is lowest (0.30) at the lower end of that range.", "The remaining notes are on the crystal's structure and ground state.", "The crystal lies 26 meV per atom above another structure of this formula, one built by analogy in space group P4/ncc.", "The magnetic order is undecided, since the lowest states are too close to rank with confidence. DFT often gives a metal weak moments that the real one lacks, so this one's may not be real."]}, "run_times": {"this_property": ["Our DFT code, r²SCAN single point with density of states (16 atoms, 150 k-points, 1,100-point k-mesh for the density of states, spin-polarised): 2.4 min on 16 vCPUs (AMD EPYC)."]}}